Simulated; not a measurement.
{"formula": "YS2Cl2", "space_group": "P-1", "property": "band gap", "method": {"name": "HSE06, without phonons or spin–orbit coupling, but for the values that name the coupling", "program": "dft", "known_error": "In our tests on 150 semiconductors to which it gave 1 to 4 eV, HSE06 missed the measured gap by 0.3 eV on average, and was up to about 1 eV too narrow in ionic ones."}, "notes": ["Coordinates of k are in the reciprocal axes of the conventional cell."], "structure": {"cell": {"a": 6.908, "b": 7.456, "c": 7.515, "alpha": 121.34, "beta": 88.77, "gamma": 117}, "sites": [["Y", "2i", 0.1687, 0.3357, 0.497], ["S", "2i", 0.0592, 0.1826, 0.7806], ["S", "2i", 0.2201, 0.952, 0.4303], ["Cl", "2i", 0.1417, 0.7228, 0.7702], ["Cl", "2i", 0.41, 0.3772, 0.2303]], "relaxed_in": "r²SCAN+rVV10", "starting_structure": "a calculated one from the Open Quantum Materials Database"}, "values": {"band_gap_eV": 2.37, "gap_type": "indirect", "valence_top_at": "zone-boundary point k = (0.5, 0, −0.5)", "conduction_bottom_at": "zone-boundary point k = (0, 0.5, 0)", "least_direct_gap_eV": 2.49, "least_direct_gap_at": "zone-boundary point k = (0, 0, 0.5)", "band_gap_with_spin_orbit_eV": 2.37}, "ground_state": {"method": "r²SCAN+rVV10", "program": "dft", "energy_above_hull_meV_per_atom": 70, "band_gap_eV": 1.67, "magnetic_order": "none"}, "notes_on_the_results": {"notes": ["Spin–orbit coupling doesn't change the gap in r²SCAN on this structure, and so is taken not to change HSE06's."]}, "run_times": {"this_property": ["HSE06 single point with band energies (10 atoms, 36 k-points, bands at 7 k-points): 21 s on 16 vCPUs (Intel Xeon).", "r²SCAN single point (10 atoms, 36 k-points): 12 s on 4 vCPUs (Intel Xeon).", "r²SCAN single point (10 atoms, 150 k-points): 12 s on 16 vCPUs (Intel Xeon).", "r²SCAN single point with band energies (10 atoms, 36 k-points, bands at 156 k-points): 6 s on 16 vCPUs (Intel Xeon).", "r²SCAN single point with band energies (10 atoms, 36 k-points, bands at 52 k-points): 20 s on 4 vCPUs (Intel Xeon).", "r²SCAN+SOC single point with band energies (10 atoms, 36 k-points, with a search for the band edges over many further k-points): 17 s on 16 vCPUs (Intel Xeon).", "Together these used 17 vCPU-minutes.", "Of these, the runs added for a study of the band edges with spin–orbit coupling (methods run: r²SCAN, r²SCAN+SOC) used 11 vCPU-minutes.", "A calculation may also rest on runs that weren't added for it."]}}